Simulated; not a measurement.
{"material": "Rh₂Ge on CdTe(110)", "family": "semiconductors under one contact", "design": {"semiconductor": "CdTe", "face": "(110)", "contact": "Rh2Ge"}, "name": "Rh₂Ge on CdTe(110)", "semiconductor": "CdTe", "semiconductor_face": "(110)", "contact": "Rh2Ge", "contact_structure": "Co₂Si type", "contact_space_group": "Pnma", "spin": "none, so any magnetic order is left out", "terminating_element": null, "segregated_element": null, "method": "Periodic cells of alternating semiconductor and contact, each with two interfaces and its own orientation of the contact, which takes the strain. The learned potential PET-MAD chose each cell's endings and arrangement. Our DFT code then relaxed all but the semiconductor's middle in r²SCAN (PAW, 480 eV). A barrier joins r²SCAN's Fermi level to the bulk's HSE06 band edges through the electrostatic potential in that middle, with spin–orbit coupling in the valence edge. It and the interface energy are means of the cell's two interfaces. The interface energy is against the bulk semiconductor and the strained contact, whose strain energy is the learned potential's, at the chemical potentials given, which are in the middle of any range that is left free, and against the pure element for any added atoms. That with no reservoir has each cell at the potentials that favour it least, of those that the two crystals allow. A relaxation has settled once its forces are under 0.12 eV/Å and the next step promises under 0.03 eV, or once they are under 0.35 eV/Å and two steps have gained under 0.03 eV.", "check_against_measurements": {"summary": "The calculated electron barriers were compared with 84 published values, for cleanly laid metals and a few silicides on 16 semiconductors, and their difference between two semiconductors under one contact was 0.42 eV off (root mean square), or 0.38 eV without two partly finished cases. Diamond, SiC, GaN and ZnO were then set aside, as their barriers had been 0.6 to 1.2 eV off in separate checks of changing the contact, and on the other eleven it was 0.30 eV off, against 0.58 eV for predicting none, with barriers that were 0.16 eV too low on average, and nearly 0.4 eV on ZnS, ZnTe and CdTe. The difference between two contacts on one III–V crystal was worse than predicting none, and so was that between two nitrides or other such compounds on Si or Ge. On Ge, counting a later comparison, six of the seven contacts that were calculated under 0.35 eV measure 0.49 to 0.60. The ordered alloys, InAs, GaSb, AlSb, AlP, BP, BAs, BeTe, CdSe, the polar faces of CdS, compound contacts on any of these but Si and Ge, hole barriers, interface energies and the effect of changing the face are unchecked.", "properties": {"electron barrier": {"bar": "missed, with an error in a change of 0.42 eV, against a bar of 0.40 and 1.50 for predicting no change, once two partly finished cases are counted", "least_change_taken_as_resolved": "0.45 eV"}}, "failed": {"a barrier's change between two contacts on one III–V crystal": "an error in a change of 0.22 eV, against a bar of 0.40 and 0.17 for predicting no change", "a barrier's change between two nitrides or other such compounds on Si or Ge": "an error in a change of 0.36 eV, against a bar of 0.40 and 0.26 for predicting no change"}}, "notes": ["every interface is clean and at 0 K; the search lets the outer 3 to 4 Å of each crystal mix, which for a reactive metal can take up most or all of the contact, as that may be only 11 Å thick", "the search is short and can miss the lowest arrangement, and the barriers have no image lowering or band bending", "the k-mesh is shifted to leave out the zone's centre, so states at a band's very edge aren't sampled; a negative barrier means that the Fermi level lies in the band, and its size is rough", "VASP supplied the band edges' small steps from the k-mesh to the true extrema, and the spin–orbit shift"], "caution": "Some of these results are doubtful; see the notes after them.", "electron_barrier_eV": 0.27, "hole_barrier_eV": 0.97, "hse06_band_gap_eV": 1.24, "interface_energy_J_per_m2": 0.91, "interface_energy_with_no_reservoir_J_per_m2": 1.11, "values_are": "means over the cells", "cells_without_a_result": 0, "barrier_standard_error_eV": 0.1, "barrier_standard_error_is": "from the 0.14 eV by which such a contact's cells usually scatter", "chemical_potentials_against_the_elements_eV": {"Cd": -0.57, "Te": -0.57, "Rh": -0.35, "Ge": -0.7}, "cells": [{"contact_face": "(001)", "contact_strains_percent": [3.5, 0.2], "area_angstrom2": 91.3, "formula": "Cd34Ge32Rh64Te36", "electron_barrier_eV": 0.26, "hole_barrier_eV": 0.98, "interface_energy_J_per_m2": 0.94, "rough_electron_barriers_at_the_semiconductors_upper_and_lower_faces_from_the_field_in_its_middle_eV": [0.07, 0.46], "k_mesh": [4, 2, 1], "largest_force_eV_per_angstrom": 0.092, "relaxation_settled": true, "thickest_mixed_layer_angstrom": 0.0, "contact_atoms": 96, "contact_atoms_over_3.6_angstrom_from_the_semiconductors": 63, "structure_from_the_learned_potential": {"lattice_angstrom": [[4.639, 6.561, 0.0], [-9.278, 6.561, 0.0], [2.92, 1.087, 41.1]], "species": ["Rh", "Rh", "Rh", "Rh", "Ge", "Ge", "Ge", "Ge", "Rh", "Rh", "Rh", "Rh", "Rh", "Rh", "Rh", "Rh", "Ge", "Ge", "Ge", "Ge", "Rh", "Rh", "Rh", "Rh", "Cd", "Cd", "Te", "Te", "Cd", "Cd", "Te", "Te", "Te", "Cd", "Te", "Te", "Cd", "Cd", "Te", "Te", "Te", "Cd", "Cd", "Cd", "Te", "Te", "Te", "Cd", "Cd", "Cd", "Te", "Te", "Te", "Cd", "Cd", "Cd", "Te", "Te", "Te", "Cd", "Cd", "Cd", "Te", "Te", "Te", "Cd", "Cd", "Cd", "Te", "Te", "Te", "Cd", "Cd", "Cd", "Te", "Te", "Te", "Cd", "Cd", "Cd", "Cd", "Cd", "Te", "Te", "Cd", "Te", "Te", "Cd", "Te", "Cd", "Te", "Te", "Cd", "Te", "Rh", "Rh", "Rh", "Rh", "Ge", "Rh", "Rh", "Ge", "Ge", "Rh", "Rh", "Ge", "Rh", "Rh", "Rh", "Rh", "Ge", "Ge", "Ge", "Ge", "Rh", "Rh", "Rh", "Rh", "Rh", "Rh", "Rh", "Rh", "Ge", "Ge", "Ge", "Ge", "Rh", "Rh", "Rh", "Rh", "Rh", "Rh", "Rh", "Rh", "Ge", "Ge", "Ge", "Ge", "Rh", "Rh", "Rh", "Rh", "Rh", "Rh", "Rh", "Rh", "Ge", "Ge", "Ge", "Ge", "Rh", "Rh", "Rh", "Rh", "Rh", "Rh", "Rh", "Rh", "Ge", "Ge", "Ge", "Ge", "Rh", "Rh", "Rh", "Rh"], "cartesian_positions_angstrom": [[0.585, 2.623, -16.513], [-1.747, 9.189, -16.506], [-4.034, 5.934, -16.462], [2.93, 5.941, -16.439], [-1.668, 6.695, -15.787], [-4.059, 3.469, -15.764], [-8.663, 6.71, -15.758], [-6.387, 10.089, -15.706], [-4.369, 8.639, -15.557], [-2.03, 2.068, -15.545], [-6.665, 5.296, -15.49], [0.31, 5.251, -15.484], [-2.239, 4.63, -14.496], [-7.008, 8.06, -14.469], [-0.065, 8.056, -14.414], [-4.57, 11.221, -14.41], [1.887, 6.607, -14.271], [-5.034, 6.569, -14.268], [-2.493, 9.817, -14.251], [-0.176, 3.209, -14.22], [-2.804, 7.396, -13.648], [-0.491, 0.828, -13.599], [-4.843, 4.229, -13.438], [2.033, 4.327, -13.324], [-4.996, 8.951, -12.69], [-2.8, 2.287, -12.486], [-2.536, 5.367, -12.07], [-5.148, 11.911, -11.953], [-7.834, 8.361, -11.873], [-1.239, 8.761, -11.796], [-6.165, 5.18, -11.332], [0.33, 4.708, -11.301], [-2.312, 1.832, -9.526], [-4.662, 6.41, -9.292], [-2.273, 8.001, -9.247], [-6.928, 8.244, -9.178], [0.224, 6.564, -9.136], [-0.057, 0.19, -9.086], [-4.653, 4.871, -6.915], [-4.623, 11.456, -6.985], [-0.037, 4.893, -6.89], [-2.292, 9.769, -7.022], [-6.992, 9.91, -6.886], [-2.358, 3.238, -7.008], [-2.32, 8.201, -4.639], [-6.959, 8.201, -4.639], [-2.32, 1.64, -4.639], [-4.639, 6.561, -4.639], [-9.278, 6.561, -4.639], [0.0, 6.561, -4.639], [-4.639, 4.92, -2.32], [-4.639, 11.481, -2.32], [0.0, 4.92, -2.32], [-2.32, 9.841, -2.32], [-6.959, 9.841, -2.32], [-2.32, 3.28, -2.32], [-2.32, 8.201, 0.0], [-6.959, 8.201, 0.0], [-2.32, 1.64, 0.0], [-4.639, 6.561, 0.0], [-9.278, 6.561, 0.0], [0.0, 6.561, 0.0], [-4.639, 4.92, 2.32], [-4.639, 11.481, 2.32], [0.0, 4.92, 2.32], [-2.32, 9.841, 2.32], [-6.959, 9.841, 2.32], [-2.32, 3.28, 2.32], [-2.32, 8.201, 4.639], [-6.959, 8.201, 4.639], [-2.32, 1.64, 4.639], [-4.639, 6.561, 4.639], [-9.278, 6.561, 4.639], [0.0, 6.561, 4.639], [-4.668, 4.791, 6.856], [-4.671, 11.483, 7.011], [0.058, 5.019, 7.017], [-2.402, 9.835, 6.92], [-6.995, 9.82, 6.994], [-2.195, 3.381, 6.849], [-4.882, 6.49, 9.023], [-9.263, 6.614, 9.258], [-2.473, 8.044, 9.161], [-2.295, 1.746, 9.151], [-0.022, 6.645, 9.384], [-6.995, 8.315, 9.436], [1.228, 5.152, 11.466], [-1.074, 2.32, 11.568], [-5.964, 5.398, 11.613], [-3.187, 8.62, 11.748], [-4.867, 12.261, 12.324], [-2.559, 5.508, 12.474], [-6.876, 8.542, 12.478], [0.02, 8.707, 12.6], [2.355, 6.888, 13.29], [-4.548, 6.848, 13.419], [0.352, 3.583, 13.428], [-1.938, 10.204, 13.588], [-4.263, 9.287, 14.185], [-1.684, 7.337, 14.196], [-6.222, 10.796, 14.25], [-1.813, 2.626, 14.271], [0.331, 5.91, 14.28], [-3.83, 4.075, 14.29], [0.437, 0.797, 14.294], [-6.752, 6.042, 14.364], [0.895, 8.048, 15.406], [-6.102, 8.138, 15.406], [-1.419, 4.744, 15.5], [-3.766, 11.29, 15.531], [1.194, 2.928, 15.701], [-3.416, 6.164, 15.754], [3.511, 6.151, 15.78], [-1.083, 9.444, 15.811], [-3.427, 8.602, 16.394], [-5.71, 5.363, 16.437], [1.244, 5.343, 16.452], [-1.101, 2.047, 16.495], [-1.14, 7.042, 17.161], [-5.798, 10.297, 17.172], [-3.476, 3.721, 17.177], [-8.094, 7.035, 17.15], [-5.769, 7.831, 17.855], [-1.136, 4.547, 17.914], [-3.47, 11.123, 17.934], [1.197, 7.825, 17.874], [-3.742, 6.402, 18.174], [0.888, 3.114, 18.155], [-1.456, 9.693, 18.185], [3.228, 6.394, 18.203], [-4.086, 9.08, 19.182], [0.57, 5.81, 19.175], [-6.392, 5.824, 19.182], [-1.758, 2.523, 19.205], [-2.044, 7.66, 19.45], [2.588, 4.365, 19.453], [-4.372, 4.379, 19.449], [0.287, 1.103, 19.463], [-6.674, 8.463, 20.157], [-2.036, 5.19, 20.164], [-4.35, 11.75, 20.187], [0.282, 8.467, 20.154], [-4.367, 6.836, 20.915], [0.282, 3.556, 20.911], [-2.051, 10.125, 20.914], [2.592, 6.83, 20.926], [-4.356, 9.3, 21.622], [0.253, 6.028, 21.598], [-6.697, 6.022, 21.616], [-2.042, 2.737, 21.636], [-1.763, 7.449, 21.88], [2.901, 4.16, 21.869], [-4.073, 4.173, 21.872], [0.561, 0.885, 21.896], [-6.066, 8.04, 22.91], [-1.436, 4.766, 22.918], [-3.742, 11.322, 22.947], [0.881, 8.045, 22.904], [-3.459, 6.195, 23.182], [1.192, 2.91, 23.159], [-1.137, 9.476, 23.154], [3.508, 6.184, 23.182], [-3.466, 8.656, 23.901], [1.179, 5.385, 23.865], [-5.785, 5.398, 23.909], [-1.152, 2.089, 23.92]]}, "structure_relaxed_in_r2scan": {"lattice_angstrom": [[4.639, 6.561, 0.0], [-9.278, 6.561, 0.0], [2.903, 1.102, 41.103]], "species": ["Rh", "Rh", "Rh", "Rh", "Ge", "Ge", "Ge", "Ge", "Rh", "Rh", "Rh", "Rh", "Rh", "Rh", "Rh", "Rh", "Ge", "Ge", "Ge", "Ge", "Rh", "Rh", "Rh", "Rh", "Cd", "Cd", "Te", "Te", "Cd", "Cd", "Te", "Te", "Te", "Cd", "Te", "Te", "Cd", "Cd", "Te", "Te", "Te", "Cd", "Cd", "Cd", "Te", "Te", "Te", "Cd", "Cd", "Cd", "Te", "Te", "Te", "Cd", "Cd", "Cd", "Te", "Te", "Te", "Cd", "Cd", "Cd", "Te", "Te", "Te", "Cd", "Cd", "Cd", "Te", "Te", "Te", "Cd", "Cd", "Cd", "Te", "Te", "Te", "Cd", "Cd", "Cd", "Cd", "Cd", "Te", "Te", "Cd", "Te", "Te", "Cd", "Te", "Cd", "Te", "Te", "Cd", "Te", "Rh", "Rh", "Rh", "Rh", "Ge", "Rh", "Rh", "Ge", "Ge", "Rh", "Rh", "Ge", "Rh", "Rh", "Rh", "Rh", "Ge", "Ge", "Ge", "Ge", "Rh", "Rh", "Rh", "Rh", "Rh", "Rh", "Rh", "Rh", "Ge", "Ge", "Ge", "Ge", "Rh", "Rh", "Rh", "Rh", "Rh", "Rh", "Rh", "Rh", "Ge", "Ge", "Ge", "Ge", "Rh", "Rh", "Rh", "Rh", "Rh", "Rh", "Rh", "Rh", "Ge", "Ge", "Ge", "Ge", "Rh", "Rh", "Rh", "Rh", "Rh", "Rh", "Rh", "Rh", "Ge", "Ge", "Ge", "Ge", "Rh", "Rh", "Rh", "Rh"], "cartesian_positions_angstrom": [[0.571, 2.598, -16.517], [-1.76, 9.156, -16.473], [-4.033, 5.94, -16.47], [2.931, 5.947, -16.467], [-1.633, 6.668, -15.804], [-4.078, 3.479, -15.738], [-8.656, 6.692, -15.757], [-6.415, 10.104, -15.695], [-4.408, 8.633, -15.581], [-2.053, 2.059, -15.568], [-6.649, 5.287, -15.514], [0.352, 5.236, -15.52], [-2.236, 4.626, -14.506], [-6.989, 8.052, -14.502], [-0.014, 8.031, -14.428], [-4.589, 11.208, -14.408], [1.918, 6.572, -14.248], [-5.023, 6.542, -14.249], [-2.511, 9.844, -14.226], [-0.175, 3.212, -14.224], [-2.783, 7.434, -13.713], [-0.498, 0.859, -13.609], [-4.88, 4.196, -13.404], [1.995, 4.298, -13.292], [-5.017, 8.961, -12.726], [-2.752, 2.339, -12.539], [-2.571, 5.412, -12.097], [-5.228, 11.961, -11.961], [-7.764, 8.199, -11.898], [-1.168, 8.669, -11.829], [-6.162, 5.222, -11.316], [0.3, 4.633, -11.256], [-2.324, 1.848, -9.498], [-4.629, 6.416, -9.31], [-2.271, 8.045, -9.246], [-6.932, 8.234, -9.154], [0.215, 6.575, -9.172], [-0.069, 0.219, -9.042], [-4.639, 4.892, -6.911], [-4.63, 11.452, -6.961], [-0.043, 4.917, -6.895], [-2.28, 9.792, -7.025], [-7.01, 9.918, -6.898], [-2.352, 3.244, -7.012], [-2.32, 8.201, -4.639], [-6.959, 8.201, -4.639], [-2.32, 1.64, -4.639], [-4.639, 6.561, -4.639], [-9.278, 6.561, -4.639], [0.0, 6.561, -4.639], [-4.639, 4.92, -2.32], [-4.639, 11.481, -2.32], [0.0, 4.92, -2.32], [-2.32, 9.841, -2.32], [-6.959, 9.841, -2.32], [-2.32, 3.28, -2.32], [-2.32, 8.201, 0.0], [-6.959, 8.201, 0.0], [-2.32, 1.64, 0.0], [-4.639, 6.561, 0.0], [-9.278, 6.561, 0.0], [0.0, 6.561, 0.0], [-4.639, 4.92, 2.32], [-4.639, 11.481, 2.32], [0.0, 4.92, 2.32], [-2.32, 9.841, 2.32], [-6.959, 9.841, 2.32], [-2.32, 3.28, 2.32], [-2.32, 8.201, 4.639], [-6.959, 8.201, 4.639], [-2.32, 1.64, 4.639], [-4.639, 6.561, 4.639], [-9.278, 6.561, 4.639], [0.0, 6.561, 4.639], [-4.676, 4.795, 6.848], [-4.678, 11.503, 7.013], [0.06, 5.056, 7.034], [-2.419, 9.844, 6.927], [-7.005, 9.83, 6.993], [-2.186, 3.404, 6.839], [-4.9, 6.502, 9.016], [-9.271, 6.636, 9.288], [-2.496, 8.047, 9.141], [-2.301, 1.778, 9.119], [-0.023, 6.695, 9.453], [-6.991, 8.343, 9.417], [1.225, 5.099, 11.453], [-1.049, 2.35, 11.536], [-5.953, 5.337, 11.569], [-3.181, 8.654, 11.753], [-4.882, 12.371, 12.235], [-2.634, 5.542, 12.432], [-6.849, 8.536, 12.543], [0.039, 8.67, 12.619], [2.304, 6.903, 13.24], [-4.596, 6.861, 13.382], [0.361, 3.572, 13.441], [-1.923, 10.2, 13.6], [-4.285, 9.3, 14.194], [-1.675, 7.29, 14.162], [-6.243, 10.772, 14.308], [-1.786, 2.61, 14.255], [0.326, 5.889, 14.278], [-3.773, 4.047, 14.286], [0.424, 0.772, 14.316], [-6.762, 6.023, 14.356], [0.902, 8.031, 15.408], [-6.094, 8.093, 15.436], [-1.407, 4.732, 15.537], [-3.732, 11.266, 15.569], [1.224, 2.932, 15.713], [-3.419, 6.141, 15.748], [3.53, 6.108, 15.808], [-1.075, 9.438, 15.816], [-3.424, 8.575, 16.38], [-5.727, 5.38, 16.455], [1.214, 5.378, 16.47], [-1.098, 2.038, 16.477], [-1.129, 7.041, 17.168], [-5.793, 10.284, 17.182], [-3.486, 3.711, 17.17], [-8.089, 7.032, 17.176], [-5.746, 7.816, 17.865], [-1.133, 4.542, 17.927], [-3.461, 11.116, 17.952], [1.211, 7.818, 17.867], [-3.727, 6.389, 18.176], [0.886, 3.114, 18.164], [-1.458, 9.692, 18.192], [3.227, 6.395, 18.21], [-4.062, 9.063, 19.191], [0.582, 5.803, 19.197], [-6.373, 5.813, 19.202], [-1.739, 2.512, 19.212], [-2.025, 7.645, 19.451], [2.595, 4.362, 19.452], [-4.361, 4.367, 19.452], [0.295, 1.093, 19.459], [-6.666, 8.466, 20.156], [-2.035, 5.181, 20.179], [-4.347, 11.742, 20.193], [0.289, 8.474, 20.153], [-4.352, 6.824, 20.923], [0.284, 3.552, 20.915], [-2.041, 10.116, 20.928], [2.596, 6.821, 20.926], [-4.354, 9.297, 21.611], [0.256, 6.011, 21.611], [-6.688, 6.006, 21.625], [-2.039, 2.74, 21.632], [-1.747, 7.443, 21.873], [2.898, 4.148, 21.863], [-4.076, 4.164, 21.884], [0.572, 0.89, 21.877], [-6.081, 8.047, 22.884], [-1.451, 4.766, 22.932], [-3.763, 11.325, 22.943], [0.875, 8.053, 22.878], [-3.456, 6.195, 23.185], [1.183, 2.915, 23.169], [-1.144, 9.47, 23.168], [3.506, 6.186, 23.166], [-3.488, 8.648, 23.885], [1.192, 5.399, 23.872], [-5.783, 5.41, 23.916], [-1.162, 2.08, 23.908]]}}, {"contact_face": "(100)", "contact_strains_percent": [6.0, -5.5], "area_angstrom2": 91.3, "formula": "Cd40Ge30Rh54Te42", "electron_barrier_eV": 0.28, "hole_barrier_eV": 0.96, "interface_energy_J_per_m2": 0.89, "k_mesh": [4, 2, 1], "largest_force_eV_per_angstrom": 0.065, "relaxation_settled": true, "thickest_mixed_layer_angstrom": 0.0, "contact_atoms": 84, "contact_atoms_over_3.6_angstrom_from_the_semiconductors": 56, "structure_from_the_learned_potential": {"lattice_angstrom": [[4.639, 6.561, 0.0], [-9.278, 6.561, 0.0], [-0.856, -4.091, 44.141]], "species": ["Ge", "Ge", "Ge", "Rh", "Rh", "Rh", "Rh", "Rh", "Rh", "Rh", "Rh", "Rh", "Ge", "Ge", "Ge", "Rh", "Rh", "Rh", "Ge", "Ge", "Ge", "Rh", "Rh", "Rh", "Te", "Cd", "Cd", "Te", "Cd", "Cd", "Te", "Te", "Te", "Te", "Cd", "Cd", "Cd", "Te", "Cd", "Te", "Te", "Te", "Cd", "Cd", "Te", "Te", "Te", "Cd", "Cd", "Cd", "Te", "Te", "Te", "Cd", "Cd", "Cd", "Te", "Te", "Te", "Cd", "Cd", "Cd", "Te", "Te", "Te", "Cd", "Cd", "Cd", "Te", "Te", "Te", "Cd", "Cd", "Cd", "Te", "Te", "Te", "Cd", "Cd", "Cd", "Te", "Te", "Te", "Cd", "Cd", "Cd", "Cd", "Cd", "Te", "Te", "Cd", "Te", "Cd", "Te", "Te", "Te", "Cd", "Cd", "Te", "Cd", "Cd", "Te", "Te", "Cd", "Te", "Te", "Rh", "Rh", "Rh", "Ge", "Ge", "Ge", "Rh", "Rh", "Rh", "Ge", "Ge", "Ge", "Rh", "Rh", "Rh", "Rh", "Rh", "Rh", "Rh", "Rh", "Rh", "Ge", "Ge", "Ge", "Ge", "Ge", "Ge", "Rh", "Rh", "Rh", "Rh", "Rh", "Rh", "Rh", "Rh", "Rh", "Rh", "Rh", "Rh", "Ge", "Ge", "Ge", "Ge", "Ge", "Ge", "Rh", "Rh", "Rh", "Rh", "Rh", "Rh", "Rh", "Rh", "Rh", "Rh", "Rh", "Rh", "Ge", "Ge", "Ge"], "cartesian_positions_angstrom": [[-0.464, 8.066, -19.314], [2.633, 5.898, -19.294], [-3.534, 10.337, -19.258], [-1.914, 6.022, -18.914], [-4.975, 8.246, -18.891], [1.178, 3.85, -18.824], [-6.611, 5.949, -17.975], [-0.44, 1.637, -17.924], [-3.472, 3.777, -17.854], [0.66, 6.4, -17.808], [-2.37, 8.631, -17.815], [-5.479, 10.88, -17.764], [1.974, 8.209, -17.051], [-1.105, 10.543, -16.947], [-8.709, 6.242, -16.859], [-3.944, 6.424, -16.829], [-7.073, 8.577, -16.746], [-0.852, 4.349, -16.672], [-1.514, 6.714, -16.539], [-4.672, 8.723, -16.51], [1.635, 4.357, -16.46], [-3.313, 10.635, -15.951], [2.97, 6.317, -15.855], [-0.107, 8.579, -15.709], [-3.144, 4.388, -15.313], [-0.26, 2.188, -15.16], [0.138, 5.506, -14.352], [-2.255, 9.104, -14.041], [-4.251, 6.991, -14.058], [-4.322, 12.229, -13.97], [-7.017, 7.976, -13.93], [1.839, 7.76, -13.78], [-4.497, 5.216, -11.69], [-0.083, 4.722, -11.673], [-6.989, 9.687, -11.643], [-2.475, 3.228, -11.531], [-2.177, 10.158, -11.419], [-4.733, 11.399, -11.364], [-0.037, 6.472, -9.354], [-2.217, 8.279, -9.302], [-6.964, 8.17, -9.253], [2.241, 8.159, -9.253], [-4.551, 6.671, -9.251], [-0.03, 0.054, -9.146], [-4.618, 4.969, -6.986], [-4.636, 11.445, -6.919], [-0.021, 4.909, -6.988], [-2.27, 9.858, -6.932], [-6.976, 9.84, -6.947], [-2.347, 3.282, -6.938], [-2.32, 8.201, -4.639], [-6.959, 8.201, -4.639], [-2.32, 1.64, -4.639], [-4.639, 6.561, -4.639], [-9.278, 6.561, -4.639], [0.0, 6.561, -4.639], [-4.639, 4.92, -2.32], [-4.639, 11.481, -2.32], [0.0, 4.92, -2.32], [-2.32, 9.841, -2.32], [-6.959, 9.841, -2.32], [-2.32, 3.28, -2.32], [-2.32, 8.201, 0.0], [-6.959, 8.201, 0.0], [-2.32, 1.64, 0.0], [-4.639, 6.561, 0.0], [-9.278, 6.561, 0.0], [0.0, 6.561, 0.0], [-4.639, 4.92, 2.32], [-4.639, 11.481, 2.32], [0.0, 4.92, 2.32], [-2.32, 9.841, 2.32], [-6.959, 9.841, 2.32], [-2.32, 3.28, 2.32], [-2.32, 8.201, 4.639], [-6.959, 8.201, 4.639], [-2.32, 1.64, 4.639], [-4.639, 6.561, 4.639], [-9.278, 6.561, 4.639], [0.0, 6.561, 4.639], [-4.61, 4.967, 6.974], [-4.626, 11.449, 6.922], [-0.04, 4.882, 6.959], [-2.264, 9.857, 6.937], [-6.969, 9.845, 6.955], [-2.363, 3.25, 6.967], [-0.022, 0.085, 9.132], [-4.522, 6.702, 9.209], [2.2, 8.104, 9.258], [-6.941, 8.187, 9.272], [-0.074, 6.41, 9.343], [-2.19, 8.318, 9.333], [-2.146, 10.317, 11.363], [-4.742, 11.477, 11.388], [-0.121, 4.516, 11.541], [-4.39, 5.254, 11.638], [-2.567, 3.046, 11.638], [-6.923, 9.651, 11.72], [1.395, 7.788, 13.862], [-4.037, 7.203, 13.925], [-4.382, 12.45, 13.972], [-6.731, 7.944, 13.991], [-2.267, 9.413, 14.06], [-0.256, 5.552, 14.117], [-0.218, 2.482, 15.297], [-3.28, 4.671, 15.328], [-0.226, 8.936, 15.8], [2.972, 6.759, 15.84], [-3.37, 10.896, 15.959], [1.613, 4.776, 16.422], [-4.742, 9.003, 16.483], [-1.584, 7.015, 16.543], [-7.18, 8.911, 16.544], [-0.919, 4.646, 16.606], [-4.006, 6.725, 16.86], [-8.802, 6.412, 16.98], [-5.837, 4.308, 17.044], [-2.79, 1.941, 17.127], [-5.565, 11.117, 17.765], [0.564, 6.68, 17.826], [-2.448, 8.919, 17.86], [-0.472, 1.978, 17.846], [-3.527, 4.093, 17.892], [-6.652, 6.337, 17.966], [1.094, 4.11, 18.771], [-5.076, 8.53, 18.861], [-1.977, 6.292, 18.911], [-3.628, 10.604, 19.302], [2.527, 6.137, 19.328], [-0.545, 8.359, 19.36], [-4.345, 6.282, 19.425], [-7.446, 8.457, 19.354], [-1.253, 4.054, 19.403], [-5.812, 4.176, 19.64], [-8.963, 6.393, 19.614], [-2.735, 1.955, 19.658], [-2.888, 8.345, 20.588], [-5.985, 10.53, 20.55], [0.223, 6.132, 20.574], [-6.35, 6.738, 20.81], [-0.135, 2.362, 20.802], [-3.258, 4.535, 20.814], [-3.358, 10.943, 21.686], [2.818, 6.572, 21.707], [-0.274, 8.757, 21.731], [-4.838, 8.878, 22.025], [1.363, 4.485, 22.018], [-1.745, 6.671, 22.015], [-5.613, 4.499, 22.157], [-8.698, 6.67, 22.126], [-2.515, 2.299, 22.169], [-4.14, 6.579, 22.479], [-7.225, 8.759, 22.463], [-1.042, 4.377, 22.449], [-2.501, 8.914, 23.365], [-5.557, 11.108, 23.352], [0.608, 6.703, 23.358], [-6.752, 6.176, 23.589], [-0.539, 1.771, 23.575], [-3.641, 4.002, 23.57], [-5.081, 8.576, 24.526], [1.103, 4.152, 24.508], [-1.944, 6.33, 24.521], [-3.577, 10.636, 24.82], [2.599, 6.239, 24.786], [-0.507, 8.436, 24.758]]}, "structure_relaxed_in_r2scan": {"lattice_angstrom": [[4.639, 6.561, 0.0], [-9.278, 6.561, 0.0], [-0.852, -4.095, 44.135]], "species": ["Ge", "Ge", "Ge", "Rh", "Rh", "Rh", "Rh", "Rh", "Rh", "Rh", "Rh", "Rh", "Ge", "Ge", "Ge", "Rh", "Rh", "Rh", "Ge", "Ge", "Ge", "Rh", "Rh", "Rh", "Te", "Cd", "Cd", "Te", "Cd", "Cd", "Te", "Te", "Te", "Te", "Cd", "Cd", "Cd", "Te", "Cd", "Te", "Te", "Te", "Cd", "Cd", "Te", "Te", "Te", "Cd", "Cd", "Cd", "Te", "Te", "Te", "Cd", "Cd", "Cd", "Te", "Te", "Te", "Cd", "Cd", "Cd", "Te", "Te", "Te", "Cd", "Cd", "Cd", "Te", "Te", "Te", "Cd", "Cd", "Cd", "Te", "Te", "Te", "Cd", "Cd", "Cd", "Te", "Te", "Te", "Cd", "Cd", "Cd", "Cd", "Cd", "Te", "Te", "Cd", "Te", "Cd", "Te", "Te", "Te", "Cd", "Cd", "Te", "Cd", "Cd", "Te", "Te", "Cd", "Te", "Te", "Rh", "Rh", "Rh", "Ge", "Ge", "Ge", "Rh", "Rh", "Rh", "Ge", "Ge", "Ge", "Rh", "Rh", "Rh", "Rh", "Rh", "Rh", "Rh", "Rh", "Rh", "Ge", "Ge", "Ge", "Ge", "Ge", "Ge", "Rh", "Rh", "Rh", "Rh", "Rh", "Rh", "Rh", "Rh", "Rh", "Rh", "Rh", "Rh", "Ge", "Ge", "Ge", "Ge", "Ge", "Ge", "Rh", "Rh", "Rh", "Rh", "Rh", "Rh", "Rh", "Rh", "Rh", "Rh", "Rh", "Rh", "Ge", "Ge", "Ge"], "cartesian_positions_angstrom": [[-0.472, 8.06, -19.332], [2.628, 5.885, -19.313], [-3.552, 10.333, -19.266], [-1.901, 6.035, -18.916], [-4.97, 8.232, -18.886], [1.16, 3.855, -18.811], [-6.597, 5.96, -17.989], [-0.449, 1.64, -17.952], [-3.47, 3.795, -17.887], [0.686, 6.4, -17.786], [-2.382, 8.635, -17.818], [-5.486, 10.884, -17.771], [1.977, 8.235, -17.063], [-1.102, 10.546, -16.968], [-8.719, 6.223, -16.905], [-3.943, 6.426, -16.847], [-7.1, 8.578, -16.77], [-0.841, 4.361, -16.67], [-1.503, 6.723, -16.551], [-4.689, 8.728, -16.512], [1.653, 4.362, -16.45], [-3.306, 10.625, -15.973], [2.973, 6.348, -15.847], [-0.131, 8.571, -15.71], [-3.128, 4.413, -15.323], [-0.238, 2.175, -15.182], [0.14, 5.486, -14.345], [-2.243, 9.123, -14.041], [-4.238, 6.981, -14.067], [-4.34, 12.168, -13.988], [-6.999, 7.969, -13.931], [1.795, 7.758, -13.787], [-4.487, 5.208, -11.664], [-0.083, 4.72, -11.624], [-6.999, 9.672, -11.668], [-2.477, 3.21, -11.574], [-2.173, 10.169, -11.415], [-4.74, 11.387, -11.348], [-0.031, 6.476, -9.344], [-2.219, 8.28, -9.291], [-6.96, 8.171, -9.246], [2.249, 8.162, -9.255], [-4.552, 6.662, -9.253], [-0.027, 0.052, -9.164], [-4.616, 4.966, -6.971], [-4.637, 11.453, -6.915], [-0.019, 4.907, -6.972], [-2.276, 9.861, -6.942], [-6.971, 9.838, -6.961], [-2.345, 3.277, -6.956], [-2.32, 8.201, -4.639], [-6.959, 8.201, -4.639], [-2.32, 1.64, -4.639], [-4.639, 6.561, -4.639], [-9.278, 6.561, -4.639], [0.0, 6.561, -4.639], [-4.639, 4.92, -2.32], [-4.639, 11.481, -2.32], [0.0, 4.92, -2.32], [-2.32, 9.841, -2.32], [-6.959, 9.841, -2.32], [-2.32, 3.28, -2.32], [-2.32, 8.201, 0.0], [-6.959, 8.201, 0.0], [-2.32, 1.64, 0.0], [-4.639, 6.561, 0.0], [-9.278, 6.561, 0.0], [0.0, 6.561, 0.0], [-4.639, 4.92, 2.32], [-4.639, 11.481, 2.32], [0.0, 4.92, 2.32], [-2.32, 9.841, 2.32], [-6.959, 9.841, 2.32], [-2.32, 3.28, 2.32], [-2.32, 8.201, 4.639], [-6.959, 8.201, 4.639], [-2.32, 1.64, 4.639], [-4.639, 6.561, 4.639], [-9.278, 6.561, 4.639], [0.0, 6.561, 4.639], [-4.611, 4.964, 6.958], [-4.631, 11.459, 6.92], [-0.04, 4.88, 6.946], [-2.272, 9.858, 6.946], [-6.968, 9.844, 6.966], [-2.362, 3.248, 6.976], [-0.027, 0.091, 9.144], [-4.522, 6.684, 9.21], [2.193, 8.106, 9.251], [-6.934, 8.182, 9.258], [-0.083, 6.415, 9.334], [-2.202, 8.324, 9.327], [-2.146, 10.33, 11.364], [-4.745, 11.487, 11.381], [-0.142, 4.49, 11.468], [-4.395, 5.258, 11.627], [-2.606, 3.026, 11.669], [-6.931, 9.66, 11.714], [1.369, 7.771, 13.902], [-4.054, 7.193, 13.979], [-4.388, 12.406, 13.994], [-6.755, 7.987, 13.987], [-2.247, 9.421, 14.061], [-0.308, 5.518, 14.059], [-0.211, 2.471, 15.316], [-3.266, 4.69, 15.341], [-0.236, 8.938, 15.819], [2.983, 6.756, 15.854], [-3.368, 10.876, 15.968], [1.626, 4.789, 16.433], [-4.746, 8.994, 16.489], [-1.564, 7.031, 16.555], [-7.193, 8.918, 16.57], [-0.895, 4.679, 16.599], [-3.986, 6.723, 16.89], [-8.788, 6.394, 17.012], [-5.84, 4.319, 17.066], [-2.782, 1.965, 17.146], [-5.556, 11.119, 17.774], [0.588, 6.692, 17.822], [-2.458, 8.931, 17.866], [-0.483, 1.948, 17.881], [-3.546, 4.092, 17.93], [-6.63, 6.35, 17.995], [1.088, 4.118, 18.761], [-5.087, 8.522, 18.852], [-1.949, 6.291, 18.905], [-3.648, 10.582, 19.322], [2.539, 6.124, 19.345], [-0.559, 8.356, 19.378], [-4.311, 6.307, 19.443], [-7.437, 8.484, 19.382], [-1.242, 4.062, 19.415], [-5.832, 4.171, 19.64], [-8.947, 6.383, 19.613], [-2.75, 1.937, 19.656], [-2.904, 8.328, 20.587], [-6.001, 10.511, 20.551], [0.244, 6.138, 20.586], [-6.337, 6.722, 20.799], [-0.151, 2.347, 20.786], [-3.264, 4.534, 20.79], [-3.357, 10.936, 21.686], [2.827, 6.58, 21.713], [-0.268, 8.768, 21.734], [-4.834, 8.878, 22.041], [1.377, 4.492, 22.038], [-1.736, 6.682, 22.017], [-5.615, 4.5, 22.155], [-8.691, 6.661, 22.124], [-2.509, 2.304, 22.166], [-4.131, 6.578, 22.473], [-7.23, 8.754, 22.44], [-1.034, 4.389, 22.426], [-2.496, 8.909, 23.37], [-5.553, 11.103, 23.352], [0.607, 6.708, 23.372], [-6.763, 6.152, 23.587], [-0.528, 1.771, 23.561], [-3.635, 4.008, 23.553], [-5.079, 8.578, 24.529], [1.092, 4.14, 24.514], [-1.95, 6.326, 24.521], [-3.562, 10.657, 24.814], [2.609, 6.249, 24.77], [-0.489, 8.447, 24.748]]}}], "notes_on_the_results": {"notes": ["at electron barriers under 0.12 eV the Fermi level is inside r²SCAN's own conduction band, whose electrons may hold the barrier up", "the search could add or remove atoms at the chemical potentials given, as if from a reservoir, and the interface energy includes what that gained; had the two crystals been their only source, with pure elements left over, the same cells would give 1.11 J/m², or less if those elements reacted in turn", "the calculated gap is 0.2 to 0.4 eV narrower than the measured one"]}, "run_times": ["structure search with the learned potential PET-MAD, 3 runs (120 to 166 atoms): 1,103 to 1,380 s each on 16 vCPUs (AMD EPYC).", "r²SCAN relaxation in our DFT code (166 atoms): 404 s on 16 vCPUs (Intel Xeon).", "r²SCAN single point in our DFT code (166 atoms): 426 s on 60 vCPUs (AMD EPYC).", "r²SCAN relaxation in our DFT code (166 atoms): 169 s on 60 vCPUs (Intel Xeon).", "r²SCAN single point in our DFT code (166 atoms): 160 s on 60 vCPUs (AMD EPYC)."]}